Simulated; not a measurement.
{"formula": "Sr2Bi2O5", "space_group": "Pnma", "property": "a U for most anions' p and metals' d shells, and the gap", "method": {"name": "ACBN0, starting from the crystal as relaxed in r²SCAN", "program": "Octopus 16.4; Quantum ESPRESSO 7.5", "run_in": "PBEsol+U by ACBN0", "as_run": ["Octopus calculated a U, less its J, for each shell below, from its own orbitals and occupations by ACBN0, self-consistently in PBEsol, without spin or spin–orbit coupling and with no atom moved."], "by_quantity": ["band gap: PBEsol with ACBN0's U's"], "in_general": "ACBN0 gives most anions' p shells and most metals' filled or filling d shells a U, from their Hartree–Fock energy, self-consistently in PBEsol without spin–orbit coupling. Its orbitals aren't orthogonalised, which can change gaps by 1 eV. A magnet starts from its ground state's order, and its orbitals' states aren't searched. On 67 crystals, four magnetic, our tests missed measured gaps by 0.5 eV on average, and by up to 2.4. Octopus calculates the U's and the bands, and Quantum ESPRESSO checks the gap with the same U's. Our own scripts read the gaps from them.", "caveats": ["It has also been described in Cmcm. This is the ordered structure in its subgroup Pnma."]}, "notes": ["Octopus calculated a U, less its J, for each shell below, from its own orbitals and occupations by ACBN0, self-consistently in PBEsol, without spin or spin–orbit coupling and with no atom moved.", "The band edges were sought on the k-mesh, and at the ground state's own edges and nearest valleys."], "structure": {"cell": {"a": 14.389, "b": 6.184, "c": 7.671}, "sites": [["Sr", "4c", 0.0533, 0.25, 0.1233], ["Sr", "4c", 0.0661, 0.25, 0.6267], ["Bi", "4c", 0.3089, 0.25, 0.3691], ["Bi", "4c", 0.3162, 0.25, 0.8837], ["O", "4c", 0.2582, 0.25, 0.6283], ["O", "8d", 0.0863, 0.5102, 0.3674], ["O", "8d", 0.0928, 0.511, 0.8821]], "relaxed_in": "r²SCAN", "starting_structure": "a calculated one from the Materials Project"}, "values": {"band_gap_by_ACBN0_in_eV": 3.01, "mean_U_of_the_most_electronegative_anion's_p_shell_by_ACBN0_in_eV": 7.1}, "notes_on_the_results": {"notes": ["Hubbard U: Bi1 5d 15.42, Bi2 5d 15.42, O1 2p 7.04, O2 2p 7.14 and O3 2p 7.11 eV. No other shell gets one. A state counts towards a U by its share on that shell, so the U is smaller, often by half, where the shell's band mixes with another.", "Band gap: those U's give 3.01 eV (Quantum ESPRESSO, which checks it, gives 3.01 eV). It is indirect, and the least direct one is 3.06 eV. In plain PBEsol, on the same structure, the gap is 2.25 eV."]}, "run_times": {"this_calculation": ["Octopus, PBEsol ACBN0 self-consistent DFT+U ground state with a second run without U (36 atoms, 16 k-points, 36×46×86 real-space grid): 2.5 h on 32 vCPUs (Intel Xeon)."]}}